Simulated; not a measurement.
{"material": "amorphous In₄₄Zn₂₉Ga₂₇ oxide", "family": "amorphous oxide semiconductors", "design": {"base": "In", "second": "Ga", "second_percent": 27, "third": "Zn", "third_percent": 29, "fourth": null, "fourth_percent": 0}, "nominal_atomic_percent": {"Ga": 11.46, "In": 18.68, "O": 57.54, "Zn": 12.31}, "method": "One cell of this glass, which learned potentials quenched from the melt and DFT then relaxed. One cell's values scatter about the glass's. Springs kept the hot anions from pairing. So fast a quench leaves more disorder than a real glass has, and the composition may really crystallise or unmix. VASP then calculated the cells in r²SCAN+rVV10 at one k-point, without spin. A cell counts as relaxed if no force is over 0.15 eV/Å. A learned potential proposes how the ions follow a strain or a field, and directions in which it slides are pinned. That can leave one cell's modulus a fifth too high. The moduli are Voigt's averages, an upper bound. Neighbours are counted within 1.32 times the cation's usual distance to its three nearest anions, and their means are over the cations. The mean bond length averages each kind of bond's median. The formation energy is from the elements' crystals and molecules, whose runs had their own cutoff and k-meshes, with no correction. The electrons' responses are plain r²SCAN's. ε∞ is from our DFT code, by perturbation theory on a 3×3×3 mesh, with the cells as VASP had relaxed them. The ions' part of κ is VASP's, with Born charges from a finite field at one k-point. The spectrum is VASP's, of independent electrons on a 3×3×3 mesh, with the empty bands raised by HSE06's shift. Tauc's line is fitted where α is 30,000 to 200,000 per cm, and no gap is given where it ends well below the cells' lowest transitions. The index is at 633 nm, from our DFT code's ε∞, with that spectrum's dispersion.", "check_against_measurements": {"summary": "Against measurements on dense films and bulk glasses of oxides and oxynitrides, this method's mean error, and its root-mean-square error in a change, were: density 1% low and 5% (45 cases); Young's modulus 18% low and 21% (29 cases); index 1% high and 3% (34 cases); dielectric constant κ 3% low and 37% (76 cases); Tauc gap 13% low and 23% (31 cases, and 1 with no value). Over amorphous materials of all sorts, they were 1% high and 2% for 50 bond lengths, and 1% high and 13% for 53 coordination numbers. No formation energy or thermal conductivity was compared. Those cases had ε∞ from VASP's finite field at one k-point, so the index and κ with our DFT code's ε∞ haven't been compared with measurements.", "properties": {"density": {"bar": "met", "least_change_taken_as_resolved": "12%"}, "Young's modulus": {"bar": "missed, with an error in a change of 21% (23% among films), against a bar of 11% and 64% for predicting no change", "least_change_taken_as_resolved": "26%"}, "refractive index": {"bar": "missed, with an error in a change of 4.1% among films, against a bar of 3.5% and 19% for predicting no change", "least_change_taken_as_resolved": "7%"}, "dielectric constant κ": {"bar": "missed, with an error in a change of 37% (45% among films), against a bar of 15% and 90% for predicting no change", "least_change_taken_as_resolved": "57%"}, "mean bond length": {"bar": "missed, with an error in a change of 2.7% among films, against a bar of 2% and 22% for predicting no change", "least_change_taken_as_resolved": "4%"}, "mean coordination number": {"bar": "missed, with an error in a change of 13% (15% among films), against a bar of 10% and 69% for predicting no change", "least_change_taken_as_resolved": "17%"}}}, "atoms_in_the_cell": {"Ga": 12, "In": 18, "O": 57, "Zn": 12}, "density_g_per_cm3": 6.177, "youngs_modulus_gpa": 112.446, "mean_coordination": 5.024, "mean_bond_length_angstrom": 2.06, "formation_energy_ev_per_atom": -1.776, "static_dielectric_constant": 13.595, "refractive_index": 2.12, "bulk_modulus_gpa": 117.54, "shear_modulus_gpa": 41.94, "electronic_dielectric_constant": 4.249, "hse06_gap_between_levels_at_gamma_ev": 2.348, "failures": [], "structure_from_the_learned_potential": {"cubic_cell_side_angstrom": 10.757, "positions_angstrom": {"Ga": [[2.5, 9.189, 1.845], [9.738, 5.272, 9.994], [7.553, 6.563, 4.879], [5.072, 8.345, 5.532], [3.847, 6.866, 8.137], [4.883, 9.808, 8.286], [7.354, 3.331, 6.312], [3.659, 2.829, 3.647], [4.102, 6.072, 0.191], [0.852, 3.656, 4.244], [2.477, 1.599, 7.754], [1.357, 3.321, 1.028]], "In": [[6.728, 3.668, 3.233], [4.104, 4.541, 6.2], [5.182, 0.404, 2.758], [1.563, 4.522, 8.458], [5.728, 0.678, 5.858], [6.838, 6.202, 8.006], [10.615, 1.361, 6.269], [9.55, 7.922, 8.851], [9.748, 5.605, 2.788], [7.401, 10.107, 0.217], [10.447, 9.004, 4.105], [1.617, 7.798, 10.099], [8.625, 0.94, 3.577], [0.336, 0.064, 9.923], [8.642, 1.898, 8.556], [1.757, 6.801, 5.253], [5.301, 2.519, 8.574], [8.976, 2.801, 0.639]], "O": [[2.287, 0.823, 9.463], [8.74, 3.704, 9.497], [5.984, 9.486, 6.821], [0.658, 8.911, 8.644], [4.317, 0.764, 7.559], [2.682, 6.13, 9.483], [10.513, 6.976, 10.622], [5.136, 6.758, 6.735], [2.622, 5.855, 6.923], [1.016, 2.767, 7.409], [7.824, 5.419, 3.479], [7.746, 8.186, 1.393], [10.064, 0.536, 8.145], [0.099, 1.966, 4.205], [2.928, 7.474, 1.088], [0.718, 4.403, 2.483], [3.415, 8.669, 8.399], [0.096, 7.369, 2.684], [5.561, 10.066, 9.928], [4.076, 1.162, 4.491], [2.45, 2.279, 2.216], [0.627, 4.161, 10.323], [2.549, 3.557, 4.922], [9.14, 3.007, 6.622], [6.934, 2.212, 4.835], [8.122, 7.886, 7.395], [1.768, 0.341, 6.458], [2.942, 6.338, 3.698], [6.874, 1.679, 7.429], [7.141, 10.757, 2.26], [1.731, 9.954, 3.347], [5.956, 4.129, 7.334], [3.273, 8.691, 5.561], [3.917, 10.264, 1.46], [5.53, 5.783, 1.42], [8.101, 6.399, 9.637], [0.511, 8.291, 5.832], [8.446, 8.147, 4.51], [9.897, 10.31, 2.601], [0.146, 1.762, 0.823], [7.869, 5.345, 6.221], [3.036, 4.676, 0.99], [5.165, 2.521, 2.435], [9.305, 9.536, 10.294], [8.887, 4.999, 0.996], [4.972, 4.328, 4.291], [5.177, 6.369, 9.416], [10.505, 5.715, 8.202], [4.924, 2.05, 10.464], [5.789, 9.865, 4.345], [9.142, 10.713, 5.377], [0.055, 5.211, 4.931], [1.153, 9.466, 0.618], [3.448, 3.328, 7.925], [7.922, 1.293, 10.423], [8.475, 2.744, 2.62], [5.934, 7.274, 4.24]], "Zn": [[8.164, 9.318, 6.234], [1.792, 9.22, 7.119], [0.773, 0.849, 2.535], [3.885, 0.392, 10.504], [7.29, 6.385, 0.703], [7.113, 8.8, 3.126], [2.775, 10.483, 4.886], [1.868, 6.091, 2.143], [4.202, 3.228, 0.9], [9.875, 8.486, 1.172], [9.823, 4.892, 6.627], [4.769, 6.072, 3.205]]}}, "structure_relaxed_by_dft": {"cubic_cell_side_angstrom": 10.733, "positions_angstrom": {"Ga": [[2.503, 9.165, 1.85], [9.723, 5.265, 9.961], [7.542, 6.548, 4.869], [5.049, 8.319, 5.517], [3.825, 6.853, 8.108], [4.839, 9.804, 8.294], [7.34, 3.313, 6.312], [3.636, 2.802, 3.613], [4.026, 6.07, 0.157], [0.843, 3.622, 4.216], [2.46, 1.601, 7.728], [1.462, 3.307, 1.011]], "In": [[6.752, 3.636, 3.264], [4.087, 4.535, 6.177], [5.174, 0.411, 2.759], [1.553, 4.502, 8.43], [5.726, 0.658, 5.851], [6.819, 6.163, 7.985], [10.571, 1.34, 6.263], [9.517, 7.907, 8.818], [9.733, 5.594, 2.782], [7.376, 10.092, 0.228], [10.426, 8.991, 4.094], [1.62, 7.811, 10.059], [8.631, 0.938, 3.555], [0.317, 0.081, 9.915], [8.603, 1.887, 8.556], [1.728, 6.777, 5.228], [5.279, 2.501, 8.555], [9.035, 2.809, 0.632]], "O": [[2.269, 0.826, 9.436], [8.689, 3.714, 9.461], [5.956, 9.453, 6.833], [0.635, 8.904, 8.616], [4.291, 0.768, 7.532], [2.653, 6.108, 9.459], [10.508, 6.967, 10.601], [5.126, 6.725, 6.717], [2.6, 5.85, 6.898], [0.988, 2.76, 7.385], [7.808, 5.404, 3.461], [7.664, 8.134, 1.372], [10.01, 0.512, 8.13], [0.057, 1.938, 4.203], [2.958, 7.455, 1.073], [0.704, 4.373, 2.457], [3.381, 8.645, 8.426], [0.112, 7.352, 2.683], [5.543, 10.163, 9.914], [4.083, 1.164, 4.502], [2.378, 2.208, 2.296], [0.626, 4.131, 10.294], [2.547, 3.577, 4.896], [9.126, 2.987, 6.62], [6.945, 2.175, 4.83], [8.094, 7.839, 7.35], [1.748, 0.336, 6.433], [2.939, 6.37, 3.667], [6.85, 1.657, 7.42], [7.128, 10.723, 2.272], [1.721, 9.895, 3.366], [5.937, 4.117, 7.327], [3.24, 8.659, 5.582], [3.912, 10.254, 1.463], [5.5, 5.537, 1.374], [8.077, 6.396, 9.604], [0.471, 8.251, 5.828], [8.431, 8.128, 4.475], [9.878, 10.273, 2.564], [0.183, 1.737, 0.787], [7.855, 5.311, 6.201], [3.017, 4.619, 1.007], [5.177, 2.516, 2.439], [9.263, 9.508, 10.272], [8.868, 4.992, 0.992], [4.986, 4.305, 4.293], [5.168, 6.381, 9.414], [10.49, 5.717, 8.174], [4.81, 2.218, 10.453], [5.751, 9.817, 4.342], [9.125, 10.671, 5.351], [0.048, 5.195, 4.904], [1.164, 9.453, 0.615], [3.432, 3.331, 7.888], [7.906, 1.309, 10.441], [8.479, 2.737, 2.601], [5.909, 7.238, 4.213]], "Zn": [[8.143, 9.29, 6.211], [1.762, 9.193, 7.09], [0.799, 0.842, 2.522], [3.839, 0.522, 10.545], [7.282, 6.323, 0.689], [7.076, 8.768, 3.113], [2.778, 10.466, 4.879], [1.854, 6.058, 2.126], [4.672, 3.608, 0.927], [9.844, 8.467, 1.171], [9.807, 4.869, 6.608], [4.756, 6.012, 3.21]]}}, "run_times": ["r²SCAN response to a field in our DFT code, 4 runs (99 to 101 atoms): 27 to 31 s each on one H100."]}